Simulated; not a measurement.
{"formula": "Y2Ni6Ga", "space_group": "C2/m", "property": "electric field gradients and quadrupole couplings", "method": {"name": "r²SCAN", "program": "our DFT code", "known_error": "In our tests on 74 crystals, 83 quadrupole couplings of various elements lay typically 10% from the measured ones, and within 25% four times in five, though small ones can be far off."}, "notes": ["The gradients are for atoms at rest. Vzz is the tensor's principal value of largest size. A coupling is the size of eQVzz/h, for the isotope's tabulated quadrupole moment Q (Stone, IAEA, INDC(NDS)-0833, 2021). A site's number counts its element's sites in the structure's order."], "caution": "Some of these results are doubtful; see the notes after them.", "values": {"sites": {"Y": {"Vzz_1e21_V_per_m2": 0.81, "asymmetry": 0.24}, "Ni1": {"Vzz_1e21_V_per_m2": -2.64, "asymmetry": 0.58, "isotope": "61Ni", "quadrupole_coupling_size_MHz": 10.3, "highest_NQR_line_MHz": 5.45}, "Ni2": {"Vzz_1e21_V_per_m2": -3.11, "asymmetry": 0.64, "isotope": "61Ni", "quadrupole_coupling_size_MHz": 12.2, "highest_NQR_line_MHz": 6.49}, "Ga": {"Vzz_1e21_V_per_m2": -6.27, "asymmetry": 0.17, "Vzz_axis": "along c", "isotope": "69Ga", "quadrupole_coupling_size_MHz": 25.9, "highest_NQR_line_MHz": 13.0}}}, "structure": {"cell": {"a": 8.915, "b": 5.21, "c": 5.756, "beta": 103.62}, "sites": [["Y", "4i", 0.3573, 0, 0.1625], ["Ni", "4i", 0.1166, 0, 0.6672], ["Ni", "8j", 0.138, 0.2627, 0.3336], ["Ga", "2a", 0, 0, 0]], "relaxed_in": "r²SCAN", "starting_structure": "a calculated one from the Alexandria database"}, "ground_state": {"method": "r²SCAN", "program": "our DFT code", "energy_above_hull_meV_per_atom": 59, "magnetic_order": "none"}, "notes_on_the_results": {"notes": ["By Löwdin's projections, Ga's p orbital along the axis of Vzz holds 0.99 electrons, and the two across it 0.88 each on average. These counts move charge from anions to cations, so they compare only between sites with like neighbours, and to about 0.03 electron. In our tests an imbalance of under 0.2 electron followed the gradient poorly.", "The gradient at Ni1 and Ni2 is less sure than the known error says. In our repeats of gradients over 0.3 × 10²¹ V/m² that passed our other checks, our DFT code's and VASP's sizes differed by over a quarter at 17 of 48 sites of Ni and 12 of 44 of Ir, against 4% of all others.", "At Y, Ni1 and Ni2, a coarser mesh of k-points may change the gradient by up to a quarter, or by 0.04 × 10²¹ V/m² where it is small."]}, "run_times": {"this_property": ["Our DFT code, r²SCAN single point with electric field gradients, 2 runs (9 atoms): 32 s (1,617 k-points) and 53 s (3,072 k-points) on 16 vCPUs (AMD EPYC).", "Our DFT code, r²SCAN single point (9 atoms, 756 k-points): 21 s on 16 vCPUs (AMD EPYC).", "Together these used 28 vCPU-minutes."]}}